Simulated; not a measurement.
{"material": "ZnSe₀.₃₁₂₅Te₀.₆₈₇₅/In₀.₇₅Al₀.₂₅As on ZnSe₀.₃₁₂₅Te₀.₆₈₇₅(110)", "family": "junctions between semiconductors of different families", "design": {"substrate": "ZnSe0.3125Te0.6875", "face": "110", "first": "ZnSe0.3125Te0.6875", "second": "In0.75Al0.25As"}, "junction": "ZnSe₀.₃₁₂₅Te₀.₆₈₇₅/In₀.₇₅Al₀.₂₅As on ZnSe₀.₃₁₂₅Te₀.₆₈₇₅(110)", "substrate": "ZnSe0.3125Te0.6875", "face": "110", "method": "VASP. Each layer is strained to the substrate's lattice and relaxed in r²SCAN+rVV10. Its band edges are HSE06's, plus the shift that spin–orbit coupling gives the valence edge in r²SCAN. A superlattice of the two, relaxed in r²SCAN, lines them up. An alloy's conduction edge is the centre of its lowest unfolded valley. Its valence edge comes from the centre of its cell's three top levels, split again by the standard three-band formula, with its parents' calculated splitting under this strain and the cell's own strength of spin–orbit coupling.", "check_against_measurements": {"summary": "Against 14 measured junctions between families, the barrier for holes missed by 0.38 eV on average and by up to 0.75. Ten have germanium or its tin alloy as one side, six of them from one laboratory, and all ten steps came out too large in size. Only two join a III–V to a II–VI, and both came out about 0.2 eV too small. The other two, with silicon and copper chloride, came out 0.6 eV too small, and silicon-rich layers were left out of these rules after that was seen. Ten were measured on (001), where the offset depends on the interface's make-up, and all were calculated on (110). Barriers for electrons missed by 0.34 on average, their changes were no better than predicting none, and the gaps weren't scored.", "properties": {"barrier for holes": {"bar": "missed, with values 0.38 eV off on average against a bar of 0.34, though its error in a change is 0.17 where predicting no change has 0.49", "least_change_taken_as_resolved": "0.65 eV"}}, "failed": {"barrier for electrons": "an error in a change of 0.34 eV, against a bar of 0.17 and 0.33 for predicting no change"}}, "limits": "The atoms are at rest and the interfaces abrupt. Each layer is taken as coherent and uniform, whether or not it could be grown so. This method's gaps are mostly too small, by up to about 0.3 eV in cubic III–V compounds, 0.5 in cubic II–VI ones and 0.9 in ZnO, so it can close a narrow gap that is really open. Real interfaces between families mix and dope each other, which is left out. Against the centre of the top levels in cells of 256 atoms, in r²SCAN without spin–orbit coupling, an alloy's valence edge was mostly within 0.04 eV, but up to 0.12 too low in alloys of very unlike anions, whose highest, partly localised level lay up to 0.18 above it. The small cell also mixes the valleys, so the conduction edge can lie 0.3 eV above the cell's lowest level, and is then uncertain by about 0.1.", "definition": "A barrier is the step in energy that a carrier meets in passing from the first layer into the second, as the mean of the superlattice's two interfaces. For electrons it is the second layer's conduction edge less the first's, and for holes the first layer's valence edge less the second's.", "barriers_eV": {"HSE06": {"electrons": -0.829, "holes": -0.311}, "HSE06 with spin–orbit coupling": {"electrons": -0.829, "holes": -0.165}}, "alignment_as_calculated": "of type I, with both carriers in the second layer, though its smaller barrier is near enough to zero for the method's error to change the type", "first_layer": {"material": "ZnSe0.3125Te0.6875", "cell": "one special quasirandom structure of 32 atoms", "unstrained_a_by_Vegards_law_A": 5.949, "mean_strain_in_plane_percent": 0.0, "strain_along_growth_axis_percent": 0.1, "mean_tensile_stress_in_plane_GPa": 0.0, "mean_bond_lengths_A": {"Zn–Se": 2.486, "Zn–Te": 2.621}, "band_gap_eV": {"HSE06": 2.108, "HSE06 with spin–orbit coupling": 1.864}, "HSE06_valleys_above_conduction_edge_eV": {"Γ": [0.0], "L": [0.69, 0.7, 0.68, 0.7], "Δ": [1.05, 1.05, 1.04], "X": [1.06, 1.06, 1.05]}, "splitting_of_top_two_valence_bands_from_its_parents_under_this_strain_eV": 0.0, "small_cells_own_highest_level_above_the_valence_edge_eV": 0.027, "structure_before_relaxing": {"cell_A": [[8.413, 0.0, 0.0], [0.0, 11.898, 0.0], [0.0, 0.0, 8.413]], "symbols": ["Zn", "Se", "Zn", "Se", "Zn", "Te", "Zn", "Te", "Zn", "Te", "Zn", "Te", "Zn", "Te", "Zn", "Te", "Zn", "Te", "Zn", "Se", "Zn", "Te", "Zn", "Se", "Zn", "Se", "Zn", "Te", "Zn", "Te", "Zn", "Te"], "positions_A": [[0.0, 0.0, 1.052], [0.0, 1.487, 3.155], [2.103, 2.974, 3.155], [2.103, 4.462, 1.052], [0.0, 0.0, 5.258], [0.0, 1.487, 7.362], [2.103, 2.974, 7.362], [2.103, 4.462, 5.258], [0.0, 5.949, 1.052], [0.0, 7.436, 3.155], [2.103, 8.924, 3.155], [2.103, 10.411, 1.052], [0.0, 5.949, 5.258], [0.0, 7.436, 7.362], [2.103, 8.924, 7.362], [2.103, 10.411, 5.258], [4.207, 0.0, 1.052], [4.207, 1.487, 3.155], [6.31, 2.974, 3.155], [6.31, 4.462, 1.052], [4.207, 0.0, 5.258], [4.207, 1.487, 7.362], [6.31, 2.974, 7.362], [6.31, 4.462, 5.258], [4.207, 5.949, 1.052], [4.207, 7.436, 3.155], [6.31, 8.924, 3.155], [6.31, 10.411, 1.052], [4.207, 5.949, 5.258], [4.207, 7.436, 7.362], [6.31, 8.924, 7.362], [6.31, 10.411, 5.258]]}, "structure_after_relaxing": {"cell_A": [[8.413, 0.0, 0.0], [0.0, 11.898, 0.0], [0.0, 0.0, 8.421]], "symbols": ["Zn", "Se", "Zn", "Se", "Zn", "Te", "Zn", "Te", "Zn", "Te", "Zn", "Te", "Zn", "Te", "Zn", "Te", "Zn", "Te", "Zn", "Se", "Zn", "Te", "Zn", "Se", "Zn", "Se", "Zn", "Te", "Zn", "Te", "Zn", "Te"], "positions_A": [[-0.008, 0.096, 1.161], [-0.018, 1.579, 3.143], [2.012, 2.983, 3.067], [2.107, 4.468, 1.093], [0.001, 0.117, 5.159], [-0.016, 1.57, 7.385], [2.111, 3.089, 7.469], [2.106, 4.461, 5.234], [-0.004, 5.781, 1.063], [-0.016, 7.357, 3.143], [2.199, 8.786, 3.155], [2.098, 10.406, 1.084], [-0.101, 5.857, 5.263], [-0.014, 7.349, 7.39], [2.097, 8.894, 7.363], [2.098, 10.41, 5.225], [4.216, 0.027, 1.057], [4.223, 1.574, 3.144], [6.396, 3.061, 3.147], [6.307, 4.462, 1.085], [4.205, 0.052, 5.262], [4.225, 1.575, 7.386], [6.305, 3.163, 7.372], [6.302, 4.452, 5.227], [4.213, 5.845, 1.15], [4.223, 7.341, 3.139], [6.213, 8.808, 3.144], [6.318, 10.41, 1.085], [4.299, 5.92, 5.163], [4.224, 7.349, 7.384], [6.321, 8.919, 7.374], [6.315, 10.413, 5.226]]}}, "second_layer": {"material": "In0.75Al0.25As", "cell": "one special quasirandom structure of 32 atoms", "unstrained_a_by_Vegards_law_A": 5.981, "mean_strain_in_plane_percent": -0.54, "strain_along_growth_axis_percent": 0.27, "mean_tensile_stress_in_plane_GPa": -0.6, "mean_bond_lengths_A": {"Al–As": 2.473, "In–As": 2.622}, "band_gap_eV": {"HSE06": 0.967, "HSE06 with spin–orbit coupling": 0.87}, "HSE06_valleys_above_conduction_edge_eV": {"Γ": [0.0], "L": [0.9, 0.91, 0.83, 0.82], "X": [1.13, 1.15, 1.05], "Δ": [1.2, 1.22, 1.14]}, "splitting_of_top_two_valence_bands_from_its_parents_under_this_strain_eV": 0.04, "small_cells_own_highest_level_above_the_valence_edge_eV": 0.009, "structure_before_relaxing": {"cell_A": [[8.413, 0.0, 0.0], [0.0, 11.898, 0.0], [0.0, 0.0, 8.486]], "symbols": ["In", "As", "In", "As", "In", "As", "In", "As", "In", "As", "In", "As", "Al", "As", "Al", "As", "In", "As", "In", "As", "Al", "As", "In", "As", "In", "As", "In", "As", "Al", "As", "In", "As"], "positions_A": [[0.0, 0.0, 1.061], [0.0, 1.487, 3.182], [2.103, 2.974, 3.182], [2.103, 4.462, 1.061], [0.0, 0.0, 5.304], [0.0, 1.487, 7.425], [2.103, 2.974, 7.425], [2.103, 4.462, 5.304], [0.0, 5.949, 1.061], [0.0, 7.436, 3.182], [2.103, 8.924, 3.182], [2.103, 10.411, 1.061], [0.0, 5.949, 5.304], [0.0, 7.436, 7.425], [2.103, 8.924, 7.425], [2.103, 10.411, 5.304], [4.207, 0.0, 1.061], [4.207, 1.487, 3.182], [6.31, 2.974, 3.182], [6.31, 4.462, 1.061], [4.207, 0.0, 5.304], [4.207, 1.487, 7.425], [6.31, 2.974, 7.425], [6.31, 4.462, 5.304], [4.207, 5.949, 1.061], [4.207, 7.436, 3.182], [6.31, 8.924, 3.182], [6.31, 10.411, 1.061], [4.207, 5.949, 5.304], [4.207, 7.436, 7.425], [6.31, 8.924, 7.425], [6.31, 10.411, 5.304]]}, "structure_after_relaxing": {"cell_A": [[8.413, 0.0, 0.0], [0.0, 11.898, 0.0], [0.0, 0.0, 8.481]], "symbols": ["In", "As", "In", "As", "In", "As", "In", "As", "In", "As", "In", "As", "Al", "As", "Al", "As", "In", "As", "In", "As", "Al", "As", "In", "As", "In", "As", "In", "As", "Al", "As", "In", "As"], "positions_A": [[0.024, -0.032, 1.044], [0.007, 1.482, 3.188], [2.124, 3.001, 3.241], [2.113, 4.432, 1.061], [0.022, -0.024, 5.316], [-0.001, 1.51, 7.413], [2.125, 3.007, 7.361], [2.103, 4.639, 5.301], [0.016, 5.985, 1.037], [0.001, 7.37, 3.287], [2.119, 8.906, 3.231], [2.106, 10.261, 0.959], [0.016, 5.987, 5.316], [0.099, 7.459, 7.305], [2.121, 8.898, 7.368], [2.205, 10.405, 5.403], [4.185, -0.026, 1.045], [4.194, 1.392, 3.291], [6.286, 3.006, 3.243], [6.301, 4.459, 1.055], [4.187, -0.019, 5.318], [4.206, 1.418, 7.311], [6.286, 3.012, 7.365], [6.309, 4.664, 5.315], [4.191, 5.983, 1.037], [4.205, 7.342, 3.279], [6.294, 8.9, 3.236], [6.31, 10.35, 1.062], [4.19, 5.981, 5.317], [4.107, 7.432, 7.315], [6.295, 8.897, 7.368], [6.21, 10.497, 5.303]]}}, "superlattice_before_relaxing": {"cell_A": [[8.413, 0.0, 0.0], [0.0, 11.898, 0.0], [0.0, 0.0, 33.805]], "symbols": ["Zn", "Se", "Zn", "Se", "Zn", "Te", "Zn", "Te", "Zn", "Te", "Zn", "Te", "Zn", "Te", "Zn", "Te", "Zn", "Te", "Zn", "Se", "Zn", "Te", "Zn", "Se", "Zn", "Se", "Zn", "Te", "Zn", "Te", "Zn", "Te", "Zn", "Se", "Zn", "Se", "Zn", "Te", "Zn", "Te", "Zn", "Te", "Zn", "Te", "Zn", "Te", "Zn", "Te", "Zn", "Te", "Zn", "Se", "Zn", "Te", "Zn", "Se", "Zn", "Se", "Zn", "Te", "Zn", "Te", "Zn", "Te", "In", "As", "In", "As", "In", "As", "In", "As", "In", "As", "In", "As", "Al", "As", "Al", "As", "In", "As", "In", "As", "Al", "As", "In", "As", "In", "As", "In", "As", "Al", "As", "In", "As", "In", "As", "In", "As", "In", "As", "In", "As", "In", "As", "In", "As", "Al", "As", "Al", "As", "In", "As", "In", "As", "Al", "As", "In", "As", "In", "As", "In", "As", "Al", "As", "In", "As"], "positions_A": [[8.406, 0.096, 1.161], [8.395, 1.579, 3.143], [2.012, 2.983, 3.067], [2.107, 4.468, 1.093], [0.001, 0.117, 5.159], [8.397, 1.57, 7.385], [2.111, 3.089, 7.469], [2.106, 4.461, 5.234], [8.409, 5.781, 1.063], [8.397, 7.357, 3.143], [2.199, 8.786, 3.155], [2.098, 10.406, 1.084], [8.312, 5.857, 5.263], [8.4, 7.349, 7.39], [2.097, 8.894, 7.363], [2.098, 10.41, 5.225], [4.216, 0.027, 1.057], [4.223, 1.574, 3.144], [6.396, 3.061, 3.147], [6.307, 4.462, 1.085], [4.205, 0.052, 5.262], [4.225, 1.575, 7.386], [6.305, 3.163, 7.372], [6.302, 4.452, 5.227], [4.213, 5.845, 1.15], [4.223, 7.341, 3.139], [6.213, 8.808, 3.144], [6.318, 10.41, 1.085], [4.299, 5.92, 5.163], [4.224, 7.349, 7.384], [6.321, 8.919, 7.374], [6.315, 10.413, 5.226], [8.406, 0.096, 9.582], [8.395, 1.579, 11.564], [2.012, 2.983, 11.489], [2.107, 4.468, 9.514], [0.001, 0.117, 13.581], [8.397, 1.57, 15.807], [2.111, 3.089, 15.891], [2.106, 4.461, 13.656], [8.409, 5.781, 9.485], [8.397, 7.357, 11.565], [2.199, 8.786, 11.576], [2.098, 10.406, 9.505], [8.312, 5.857, 13.684], [8.4, 7.349, 15.811], [2.097, 8.894, 15.784], [2.098, 10.41, 13.647], [4.216, 0.027, 9.479], [4.223, 1.574, 11.565], [6.396, 3.061, 11.568], [6.307, 4.462, 9.506], [4.205, 0.052, 13.684], [4.225, 1.575, 15.808], [6.305, 3.163, 15.793], [6.302, 4.452, 13.649], [4.213, 5.845, 9.572], [4.223, 7.341, 11.56], [6.213, 8.808, 11.565], [6.318, 10.41, 9.507], [4.299, 5.92, 13.584], [4.224, 7.349, 15.805], [6.321, 8.919, 15.796], [6.315, 10.413, 13.647], [0.024, 11.866, 17.887], [0.007, 1.482, 20.031], [2.124, 3.001, 20.084], [2.113, 4.432, 17.904], [0.022, 11.874, 22.159], [8.412, 1.51, 24.256], [2.125, 3.007, 24.204], [2.103, 4.639, 22.143], [0.016, 5.985, 17.88], [0.001, 7.37, 20.13], [2.119, 8.906, 20.073], [2.106, 10.261, 17.802], [0.016, 5.987, 22.159], [0.099, 7.459, 24.148], [2.121, 8.898, 24.211], [2.205, 10.405, 22.246], [4.185, 11.872, 17.888], [4.194, 1.392, 20.134], [6.286, 3.006, 20.086], [6.301, 4.459, 17.898], [4.187, 11.879, 22.161], [4.206, 1.418, 24.153], [6.286, 3.012, 24.208], [6.309, 4.664, 22.158], [4.191, 5.983, 17.88], [4.205, 7.342, 20.122], [6.294, 8.9, 20.079], [6.31, 10.35, 17.905], [4.19, 5.981, 22.16], [4.107, 7.432, 24.158], [6.295, 8.897, 24.211], [6.21, 10.497, 22.146], [0.024, 11.866, 26.367], [0.007, 1.482, 28.512], [2.124, 3.001, 28.565], [2.113, 4.432, 26.385], [0.022, 11.874, 30.64], [8.412, 1.51, 32.737], [2.125, 3.007, 32.685], [2.103, 4.639, 30.624], [0.016, 5.985, 26.361], [0.001, 7.37, 28.611], [2.119, 8.906, 28.554], [2.106, 10.261, 26.283], [0.016, 5.987, 30.64], [0.099, 7.459, 32.629], [2.121, 8.898, 32.692], [2.205, 10.405, 30.727], [4.185, 11.872, 26.369], [4.194, 1.392, 28.615], [6.286, 3.006, 28.567], [6.301, 4.459, 26.379], [4.187, 11.879, 30.642], [4.206, 1.418, 32.634], [6.286, 3.012, 32.689], [6.309, 4.664, 30.639], [4.191, 5.983, 26.361], [4.205, 7.342, 28.603], [6.294, 8.9, 28.56], [6.31, 10.35, 26.386], [4.19, 5.981, 30.641], [4.107, 7.432, 32.639], [6.295, 8.897, 32.692], [6.21, 10.497, 30.626]]}, "superlattice_after_relaxing": {"cell_A": [[8.413, 0.0, 0.0], [0.0, 11.898, 0.0], [0.0, 0.0, 33.805]], "symbols": ["Zn", "Se", "Zn", "Se", "Zn", "Te", "Zn", "Te", "Zn", "Te", "Zn", "Te", "Zn", "Te", "Zn", "Te", "Zn", "Te", "Zn", "Se", "Zn", "Te", "Zn", "Se", "Zn", "Se", "Zn", "Te", "Zn", "Te", "Zn", "Te", "Zn", "Se", "Zn", "Se", "Zn", "Te", "Zn", "Te", "Zn", "Te", "Zn", "Te", "Zn", "Te", "Zn", "Te", "Zn", "Te", "Zn", "Se", "Zn", "Te", "Zn", "Se", "Zn", "Se", "Zn", "Te", "Zn", "Te", "Zn", "Te", "In", "As", "In", "As", "In", "As", "In", "As", "In", "As", "In", "As", "Al", "As", "Al", "As", "In", "As", "In", "As", "Al", "As", "In", "As", "In", "As", "In", "As", "Al", "As", "In", "As", "In", "As", "In", "As", "In", "As", "In", "As", "In", "As", "In", "As", "Al", "As", "Al", "As", "In", "As", "In", "As", "Al", "As", "In", "As", "In", "As", "In", "As", "Al", "As", "In", "As"], "positions_A": [[8.42, 0.131, 1.093], [8.398, 1.579, 3.11], [2.015, 2.991, 3.041], [2.108, 4.526, 1.1], [0.004, 0.127, 5.115], [8.405, 1.579, 7.332], [2.119, 3.098, 7.422], [2.113, 4.475, 5.192], [8.429, 5.912, 0.855], [8.399, 7.363, 3.055], [2.206, 8.779, 3.114], [2.103, 10.355, 0.998], [8.312, 5.866, 5.18], [8.402, 7.358, 7.321], [2.099, 8.905, 7.308], [2.101, 10.422, 5.165], [4.199, 0.068, 0.864], [4.219, 1.563, 3.026], [6.392, 3.069, 3.116], [6.311, 4.556, 1.109], [4.207, 0.069, 5.175], [4.227, 1.576, 7.319], [6.308, 3.163, 7.328], [6.303, 4.456, 5.188], [4.199, 5.959, 1.013], [4.232, 7.357, 3.089], [6.218, 8.818, 3.134], [6.313, 10.439, 1.09], [4.308, 5.93, 5.105], [4.229, 7.368, 7.322], [6.328, 8.931, 7.343], [6.318, 10.431, 5.199], [8.409, 0.099, 9.515], [8.396, 1.598, 11.476], [2.015, 3.006, 11.435], [2.11, 4.483, 9.456], [0.001, 0.09, 13.439], [8.391, 1.541, 15.64], [2.096, 3.066, 15.833], [2.105, 4.469, 13.612], [8.41, 5.798, 9.428], [8.401, 7.355, 11.528], [2.205, 8.785, 11.544], [2.099, 10.405, 9.462], [8.309, 5.87, 13.669], [8.394, 7.45, 15.77], [2.096, 9.01, 15.857], [2.093, 10.405, 13.613], [4.213, 0.033, 9.422], [4.218, 1.582, 11.518], [6.39, 3.072, 11.501], [6.306, 4.477, 9.445], [4.203, 0.029, 13.622], [4.221, 1.544, 15.759], [6.307, 3.153, 15.723], [6.302, 4.458, 13.586], [4.214, 5.862, 9.503], [4.225, 7.344, 11.498], [6.216, 8.807, 11.531], [6.319, 10.418, 9.475], [4.302, 5.921, 13.519], [4.224, 7.466, 15.671], [6.316, 9.041, 15.855], [6.318, 10.413, 13.605], [-0.007, 11.835, 18.004], [0.003, 1.503, 20.095], [2.123, 3.022, 20.087], [2.101, 4.372, 17.852], [0.019, 11.868, 22.215], [8.41, 1.503, 24.317], [2.122, 3.004, 24.243], [2.1, 4.635, 22.177], [-0.01, 5.856, 18.114], [-0.002, 7.385, 20.233], [2.118, 8.919, 20.122], [2.103, 10.314, 17.895], [0.014, 5.986, 22.239], [0.1, 7.45, 24.219], [2.119, 8.889, 24.268], [2.205, 10.396, 22.311], [4.208, 11.831, 18.102], [4.193, 1.422, 20.259], [6.281, 3.016, 20.096], [6.305, 4.356, 17.828], [4.187, 11.872, 22.248], [4.205, 1.419, 24.223], [6.286, 3.011, 24.246], [6.306, 4.664, 22.189], [4.209, 5.863, 18.024], [4.201, 7.34, 20.179], [6.288, 8.908, 20.083], [6.304, 10.32, 17.884], [4.187, 5.981, 22.221], [4.105, 7.421, 24.225], [6.295, 8.886, 24.247], [6.207, 10.483, 22.176], [0.021, 11.864, 26.44], [0.006, 1.449, 28.613], [2.122, 2.974, 28.612], [2.113, 4.417, 26.436], [0.022, 11.889, 30.793], [8.418, 1.514, 32.923], [2.121, 3.002, 32.702], [2.103, 4.633, 30.654], [0.014, 5.97, 26.419], [-0.002, 7.371, 28.647], [2.116, 8.908, 28.589], [2.104, 10.26, 26.327], [0.017, 5.978, 30.66], [0.11, 7.347, 32.684], [2.125, 8.782, 32.634], [2.206, 10.393, 30.768], [4.186, 11.864, 26.422], [4.195, 1.37, 28.663], [6.288, 2.982, 28.621], [6.3, 4.443, 26.433], [4.189, 11.884, 30.702], [4.203, 1.43, 32.685], [6.294, 2.997, 32.716], [6.31, 4.658, 30.683], [4.192, 5.973, 26.433], [4.206, 7.344, 28.673], [6.295, 8.91, 28.596], [6.31, 10.345, 26.418], [4.189, 5.973, 30.709], [4.101, 7.309, 32.775], [6.296, 8.748, 32.628], [6.213, 10.489, 30.683]]}, "run_times": ["r²SCAN+rVV10 relaxation of a strained layer in VASP, 2 runs (32 atoms): 1,357 to 1,656 s each on 16 vCPUs (Intel Xeon).", "r²SCAN and HSE06 levels of a strained layer in VASP, 2 runs (32 atoms): 1,697 to 1,864 s each on 16 vCPUs (AMD EPYC, Intel Xeon).", "r²SCAN levels of a strained layer, without and with spin–orbit coupling, in VASP, 2 runs (32 atoms): 606 to 712 s each on 16 vCPUs (AMD EPYC, Intel Xeon).", "r²SCAN relaxation of the superlattice in VASP (128 atoms): 3,125 s on 60 vCPUs (AMD EPYC)."]}